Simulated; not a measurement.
{"property": "core-level binding energies and their shifts (XPS)", "surface": "Ir(111), with a quarter layer of O in fcc hollows (2×2)", "species": "C2H6 (ethane), adsorbed whole. 1 of its H is bonded to 1 Ir of the surface.", "structure_from": "r²SCAN+rVV10 in our DFT code relaxed it, after a search with a learned potential. It's the lowest structure found in which the adsorbate stays whole, and its reactions, which may lead lower, weren't searched for. In that functional it lies at -0.47 eV from the clean slab and the free adsorbate.", "series": ["Core levels after adsorption of ethyl compounds, EtX, on Ir(111), with a quarter layer of O in fcc hollows (2×2), changing the head group X", "Core levels after adsorption of the C2 hydrocarbons on Ir(111), with a quarter layer of O in fcc hollows (2×2), changing the order of the C–C bond", "Core levels after adsorption of C2H6 on metals with adsorbed O, changing the metal, with its usual cover of O"], "slab": "The slab was cut from the bulk crystal, with 4 atomic layers. The lowest 2 are held at the bulk's places. Here its cell has 64 Ir, 4 O, 2 C and 6 H in all, on 1.02 nm², which makes 0.98 of the added species per nm².", "definition": "A binding energy is the energy that takes one electron out of that atom's core shell, with the other electrons relaxed and the nuclei held, as in the main line of an X-ray photoelectron spectrum (XPS). It counts from the Fermi level. For a shift from a gas, the clean face's work function is added. A shift is this line less the other, so that a positive one is a higher binding energy. Its initial-state part is the change in the depth of the shell's Kohn–Sham level without a hole, and its final-state part is the rest, which is negative where the hole is better screened. Satellites, multiplets and vibrations are left out.", "method": "Plane-wave PAW DFT in VASP 6.6.1, in r²SCAN, RPBE and PBEsol, all on that one structure, with a cutoff of 450 eV, real-space projectors, Gaussian smearing of 0.15 eV, a shifted 3×3 mesh, and the Coulomb kernel cut off across the vacuum. The PAW files are Ir, O, C and H. Each energy is the difference of two self-consistent total energies, with and without the hole (ΔSCF). The hole is spherical and has no spin, and the rest of the core is frozen. The runs have no spin. The electron goes to the Fermi level. Our own classical correction, for a charge and its mirror image with the calculated dipole, takes out the repulsion of the hole's periodic images. Charges are Bader's, from critic2, and count the hole's own. They're only a rough guide to a shift, since a hole makes its atom's basin swell, and the border between two atoms of one element moves easily. So a species' gain of Bader electrons overstates what the hole draws from the slab, most of all where its atom is bonded to the surface. A bond here is a distance within about 0.4 Å of the sum of two covalent radii.", "scale": "The calculation gives only differences, so each functional is made to match one measured line of each element, which no shift depends on: C 1s at 290.84 eV in CH4 gas (as given by Wang and Chong, 2025); Ir 4f7/2 at 60.8 eV from the Fermi level in iridium (as given by the X-Ray Data Booklet).", "known_errors": "Our lab check was on faces of metals, clean and with atoms or small molecules. r²SCAN missed 19 measured shifts of the substrate's own top atoms by 0.07 eV on average, or 20% of their mean size (RPBE by 0.06 eV and PBEsol by 0.06 eV), and by 0.1 at most, and had the right sign in 15 of the 15 of 0.2 eV or more. It missed 34 binding energies by 0.20 eV on average, or 0.05% (RPBE by 0.26 eV and PBEsol by 0.27 eV), and by 0.7 at most. In a change of those from one species or surface to another it missed by 0.29 eV, or 23% of the changes' mean size. That met our own marks. On the molecules by which we chose the PAW files, r²SCAN's shifts differed on average from those of all-electron PySCF, whose whole core relaxes, by 0.05 eV for C (1%; 10 molecules; 0.03 eV in the final-state part alone). No all-electron calculation has tested the frozen core of Ir. In tests on Al, Cu or Ru, a line moved by 0.02 eV on average and 0.07 at most with the holes twice as far apart, at the same coverage (6 holes, in PBEsol); by 0.01 eV on average and 0.02 at most with a finer k-mesh (6 holes, in PBEsol); by 0.04 eV on average and 0.14 at most with a cutoff of 600 eV and exact projectors (6 holes, in r²SCAN). At the top of a tall species the holes' distance moved one by 0.11 eV. No thicker slab of a metal was tested. No shift of a surface species from a free molecule was checked against measurements, and such a one also has the error of the face's vacuum level. The lines are for this coverage, and include the field of the species in the other cells. In three PBEsol tests outside metals, a quarter of the coverage moved a line by 0.14 to 0.37 eV, or 14 to 27% of the species' change to the vacuum level. A line also depends on its structure: bonds 0.02 Å shorter moved one molecule's Hf 4f by 0.22 eV.", "substrate": {"about": "Its own lines are of a hole in a supercell of 64 atoms of the bulk crystal, at the slab's calculated lattice. The scales' crystals have lattices of their own, so even a pure metal's line can differ a little from the one that sets its scale.", "binding_energy_eV": {"Ir 4f7/2": {"r²SCAN": 60.81, "RPBE": 60.81, "PBEsol": 60.81}}, "clean_face's_work_function_eV": {"r²SCAN": 5.71, "RPBE": 5.47, "PBEsol": 5.73}, "work_function_with_the_species_in_r²SCAN_eV": 5.27}, "lines": [{"line": "C 1s", "atom": "C1", "which_is": "C in C2H6, bonded to 3 H and C", "atoms_like_it_with_itself": 1, "bond_lengths_ang": {"H": [1.09, 1.09, 1.09], "C": [1.51]}, "height_over_the_clean_face's_outermost_heavy_atom_ang": 2.4, "binding_energy_eV": {"r²SCAN": 283.87, "RPBE": 283.99, "PBEsol": 283.85}, "shifts": [{"from": "free C2H6's C bonded to 3 H and C", "eV": {"r²SCAN": -1.14, "RPBE": -1.24, "PBEsol": -1.18}, "initial-state_part_in_r²SCAN_eV": 0.83, "final-state_part_in_r²SCAN_eV": -1.97}], "in_r²SCAN": {"bader_charge_without_and_with_the_hole_e": [0.04, -1.1], "species'_gain_of_bader_electrons_with_the_hole": 0.22, "correction_for_the_hole's_images_already_included_eV": -0.25}}, {"line": "C 1s", "atom": "C2", "which_is": "C in C2H6, bonded to 3 H and C", "atoms_like_it_with_itself": 1, "bond_lengths_ang": {"H": [1.09, 1.09, 1.13], "C": [1.51]}, "height_over_the_clean_face's_outermost_heavy_atom_ang": 1.8, "binding_energy_eV": {"r²SCAN": 283.48, "RPBE": 283.56, "PBEsol": 283.46}, "shifts": [{"from": "free C2H6's C bonded to 3 H and C", "eV": {"r²SCAN": -1.54, "RPBE": -1.68, "PBEsol": -1.56}, "initial-state_part_in_r²SCAN_eV": 1.44, "final-state_part_in_r²SCAN_eV": -2.98}], "in_r²SCAN": {"bader_charge_without_and_with_the_hole_e": [-0.03, -1.09], "species'_gain_of_bader_electrons_with_the_hole": 0.31, "correction_for_the_hole's_images_already_included_eV": -0.11}}, {"line": "Ir 4f7/2", "atom": "Ir3", "which_is": "surface Ir bonded to H and 9 Ir", "atoms_like_it_with_itself": 1, "bond_lengths_ang": {"H": [2.0], "Ir": "2.70 to 2.72"}, "height_over_the_clean_face's_outermost_heavy_atom_ang": -1.2, "binding_energy_eV": {"r²SCAN": 60.2, "RPBE": 60.2, "PBEsol": 60.23}, "shifts": [{"from": "the substrate's own line", "eV": {"r²SCAN": -0.61, "RPBE": -0.61, "PBEsol": -0.58}, "initial-state_part_in_r²SCAN_eV": -0.61, "final-state_part_in_r²SCAN_eV": 0.0}], "in_r²SCAN": {"bader_charge_without_and_with_the_hole_e": [-0.02, -0.18], "correction_for_the_hole's_images_already_included_eV": 0.0}}], "agreement_of_the_functionals": {"shifts_whose_sign_they_agree_on": 3, "shifts_whose_sign_they_disagree_on": 0, "their_mean_span": "0.09 eV, or 9% of the shifts' mean size"}, "clean_face's_top_atoms'_binding_energies_in_r²SCAN_eV": ["Ir bonded to O and 9 Ir, 1.2 Å deep: 60.71", "Ir bonded to 9 Ir, 1.3 Å deep: 60.08", "Ir bonded to 12 Ir, 3.4 Å deep: 60.88"], "structure": {"about": "In Å, with z along the outward normal. The atoms with lines are numbered, and the rest of the species and the slab's nearest atoms follow.", "cell_ang": [[10.844, 0.0, 0.0], [-5.422, 9.391, 0.0], [0.0, 0.0, 22.0]], "atoms": ["C1 0.00 0.00 0.00", "C2 -1.07 0.89 -0.58", "Ir3 -1.22 0.77 -3.61", "H -1.33 0.54 -1.62", "H -0.77 1.94 -0.65", "H -2.03 0.83 -0.06", "H 0.93 0.09 -0.56", "H -0.30 -1.05 -0.01", "H 0.21 0.29 1.03", "Ir -1.21 -0.79 -5.80", "Ir -2.56 1.55 -5.81", "Ir 0.14 1.55 -5.80", "Ir -2.64 -1.55 -3.56", "Ir -3.94 0.70 -3.56", "Ir 0.20 -1.55 -3.57", "Ir -2.51 3.16 -3.56", "Ir 1.50 0.70 -3.57", "Ir 0.08 3.16 -3.57", "O -1.22 -2.36 -2.36", "O 1.49 2.33 -2.36", "O -3.92 2.33 -2.36"]}, "run_times": ["the ground state of a slab in VASP, in PBEsol and then RPBE and then r²SCAN (76 atoms): 2,491 s on 16 vCPUs (AMD EPYC).", "a core hole of a slab in VASP, in PBEsol and then RPBE and then r²SCAN, 3 runs (76 atoms): 1,651 to 3,329 s each on 16 vCPUs (AMD EPYC)."]}